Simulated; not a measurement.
{"formula": "LaCu9Zn3", "space_group": "C2/m", "property": "electric field gradients and quadrupole couplings", "method": {"name": "r²SCAN", "program": "dft", "known_error": "In our tests on 74 crystals, 83 quadrupole couplings of various elements lay typically 10% from the measured ones, and within 25% four times in five, though small ones can be far off."}, "notes": ["The gradients are for atoms at rest. Vzz is the tensor's principal value of largest size. A coupling is the size of eQVzz/h, for the isotope's tabulated quadrupole moment Q (Stone, IAEA, INDC(NDS)-0833, 2021). A site's number counts its element's sites in the structure's order."], "caution": "Some of these results are doubtful; see the notes after them.", "values": {"sites": {"La": {"Vzz_1e21_V_per_m2": -3.16, "asymmetry": 0.83, "isotope": "139La", "quadrupole_coupling_size_MHz": 15.7, "highest_NQR_line_MHz": 3.12}, "Cu1": {"Vzz_1e21_V_per_m2": 3.43, "asymmetry": 0.16, "Vzz_axis": "at 57° to its shortest bond (to Zn)", "isotope": "63Cu", "quadrupole_coupling_size_MHz": 18.3, "highest_NQR_line_MHz": 9.17}, "Cu2": {"Vzz_1e21_V_per_m2": -2.33, "asymmetry": 0.22, "Vzz_axis": "at 37° to its shortest bond (to Zn)", "isotope": "63Cu", "quadrupole_coupling_size_MHz": 12.4, "highest_NQR_line_MHz": 6.26}, "Cu3": {"Vzz_1e21_V_per_m2": 1.99, "asymmetry": 0.87, "Vzz_axis": "towards a neighbouring Cu", "isotope": "63Cu", "quadrupole_coupling_size_MHz": 10.6, "highest_NQR_line_MHz": 5.91}, "Zn1": {"Vzz_1e21_V_per_m2": -3.77, "asymmetry": 0.47, "isotope": "67Zn", "quadrupole_coupling_size_MHz": 11.1, "highest_NQR_line_MHz": 3.21}, "Zn2": {"Vzz_1e21_V_per_m2": -1.96, "asymmetry": 0.2, "isotope": "67Zn", "quadrupole_coupling_size_MHz": 5.79, "highest_NQR_line_MHz": 1.72}}}, "structure": {"cell": {"a": 4.836, "b": 12.362, "c": 6.493, "beta": 111.09}, "sites": [["La", "2a", 0, 0, 0], ["Cu", "2c", 0, 0, 0.5], ["Cu", "8j", 0.1162, 0.3831, 0.2352], ["Cu", "8j", 0.1706, 0.1782, 0.3608], ["Zn", "2d", 0, 0.5, 0.5], ["Zn", "4e", 0.25, 0.25, 0]], "relaxed_in": "r²SCAN", "starting_structure": "a guess, made by putting other elements into a known structure and scaling its cell"}, "ground_state": {"method": "r²SCAN", "program": "dft", "energy_above_hull_meV_per_atom": 52, "magnetic_order": "none"}, "notes_on_the_results": {"notes": ["By Löwdin's projections, Cu1's d orbitals hold 9.78 electrons, and dxy + dx²−y² − (dxz + dyz)/2 − dz² is +0.01, with z along the axis of Vzz; Cu2's d orbitals hold 9.78 electrons, and dxy + dx²−y² − (dxz + dyz)/2 − dz² is +0.01, with z along the axis of Vzz; Cu3's d orbitals hold 9.80 electrons, and dxy + dx²−y² − (dxz + dyz)/2 − dz² is +0.01, with z along the axis of Vzz. These counts move charge from anions to cations, so they compare only between sites with like neighbours, and to about 0.03 electron. A positive imbalance makes Vzz more positive, but uneven p orbitals, which aren't counted, often outweigh it.", "At La, Zn1 and Zn2, a coarser mesh of k-points may change the gradient by up to a quarter, or by 0.04 × 10²¹ V/m² where it is small.", "Where the asymmetry is near 1, Vzz's sign and axis say little."]}, "run_times": {"this_property": ["r²SCAN single point with electric field gradients, 2 runs (13 atoms): 25 s (480 k-points) and 41 s (1,120 k-points) on 16 vCPUs (AMD EPYC).", "r²SCAN single point (13 atoms, 480 k-points): 45 s on 16 vCPUs (Intel Xeon).", "Together these used 30 vCPU-minutes."]}}